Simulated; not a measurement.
{"subject": "Diffusion of one Ru adatom on bare rutile TiO₂(110)", "series": ["Adatoms on bare rutile TiO₂(110), in which the adatom changes", "Ru adatoms on bare faces of compounds and semiconductors, in which the substrate changes"], "substrate": "The cell has Ti₃₆H₁₂O₇₈ and one adatom, in 10.97 × 10.97 Å at 72°, and is 25.6 Å high. The slab was cut from the bulk crystal, with 3 trilayers, of which the lowest is held. Its back has split water, which stands in for the crystal below. Its lattice constants are r²SCAN+rVV10's. Binding on this face swings with the number of layers. On the bare slab, split water is bound about 0.1 eV (8%) more strongly than the mean for six and seven layers, and NH₃ within 2% of it. The slab's highest filled level lies in its lower half, about 0.3 eV inside the upper half's gap. The clean slab was relaxed in each semilocal method, also from one random shake, which found nothing lower by over 0.02 eV.", "method": {"r²SCAN+rVV10": "Plane-wave PAW in the DFT code, with a cutoff of 570 eV (the middle of a smooth one), 2 × 2 k-points centred on Γ, Gaussian smearing of 0.01 eV extrapolated to zero, and a dipole correction. Spin is collinear, with a free moment. Each site and saddle is converged to 0.03 eV/Å on DFT's own forces, and each saddle's DFT curvature along its path is negative or nearly zero, unless a doubt says otherwise. Forces had an SCF tolerance of 1e-6 eV an atom, which is looser than the default. Each energy had the default, and the program's search for lower electronic states.", "rev-vdW-DF2": "Converged in the same way in the same cell, with a cutoff of 510 eV. Its points began at r²SCAN+rVV10's, and it had no search of its own for other sites or paths.", "PBEsol": "Converged in the same way in the same cell, with a cutoff of 510 eV. Its points began at r²SCAN+rVV10's, and it had no search of its own for other sites or paths.", "HSE06+D3(BJ)": "Single points on r²SCAN+rVV10's structures, at 510 eV, with the search for lower electronic states. D3 has its published weights, under which its coefficients can jump along a path, so the barriers are HSE06's without it. Only each route's highest saddle was repeated.", "search": "The learned potential PET-MAD-S v1.6.0 and then PET-OMat-S v1.0.0, corrected to this case's 300 r²SCAN+rVV10 points, proposed the structures. From 16 unlike places it found 17 sites and traced 46 paths between sites. Exchange with the surface's atoms isn't covered. Every energy here is DFT's, but which sites a saddle joins, and the stability of each point in other directions, rest on that corrected potential. Routes that stop at a minimum beneath the surface weren't sought.", "left_out": "The energies have no zero-point or thermal part, and no spin–orbit coupling. The cell is neutral, and the surface has no defects but those named."}, "known_errors": ["Against 87 measured barriers on flat faces, mostly of metals, r²SCAN+rVV10's median error is 26% (0.08 eV), more often too high than too low, which misses our mark of 20%. Between cases that share an adatom or a substrate and differ by over 0.1 eV, it has the right order in 169 of 186 pairs, with a mean error of 47% of the mean difference. The measurements have errors too, and those of different laboratories sometimes differ severalfold. Only 9 of them aren't on metals (Ge(001), Si(001), TiO2(110), graphene), and there the median error is 31% (0.09 eV), or 26% in PBEsol.", "Against 26 measured adsorption energies of metal atoms, nearly all on metals, r²SCAN+rVV10's median error is 26% (0.53 eV; always guessing the measured median gives 15%), and it binds too strongly in 21. That misses our mark of 10%.", "A harder search from other starts, begun on another potential, was made for 19 random cases of this sort (4 slower ones, on the less symmetric faces above all, had not ended, and may do worse). It changed 1 of 18 barriers by over 0.03 eV (+0.12 eV), and 3 more had a value in only one of the searches. Rearranged structures are only met by chance, and it met one over 0.1 eV below the usual search's lowest in 4 of those cases. In one its lowest site was 0.1 eV (3%) lower.", "Thicker or wider slabs of this sort weren't tried with an adatom."], "meanings": "An adsorption energy is from the clean slab and the free atom, and is negative where the atom binds. A barrier for hopping is the highest saddle on the lowest route that was found from the adatom's lowest site to a copy of it, less that site's energy. A structure counts as rearranged, and not as a site, if an atom of the slab has left its place, or if the adatom lies over 2 Å below where it would touch the slab from above (by covalent radii).", "doubts": ["Some of these results are doubtful; see the notes after them."], "energies_eV": {"barrier for hopping, in the easiest direction": {"r²SCAN+rVV10": 0.263, "rev-vdW-DF2": 0.287, "PBEsol": 0.353, "HSE06": 0.169}, "adsorption energy": {"r²SCAN+rVV10": -2.569, "rev-vdW-DF2": -3.085, "PBEsol": -3.524, "HSE06+D3(BJ)": -2.291}, "adsorption energy in the rearranged structure": {"r²SCAN+rVV10": -2.887}}, "not_found": ["The barrier for hopping in any other direction isn't given in r²SCAN+rVV10, rev-vdW-DF2, PBEsol and HSE06, as r²SCAN+rVV10's lowest route runs below the site from which it starts, by 1.37 eV on the corrected potential (though DFT converged no well as deep), so the atom may be trapped on the way. That route's top lies 0.35, 0.55, 0.58 and 0.33 eV above the site."], "agreement_between_methods": ["The barrier for hopping spans 0.184 eV among these 4 methods, or 69% of their mean size.", "The adsorption energy spans 1.233 eV among these 4 methods, or 43% of their mean size.", "They agree on the sign of each energy that more than one of them gives."], "rates_per_second": {"about": "At 25, 100, 250 and 400 °C, for crossing one copy of that saddle from the site that its barrier counts from, by transition-state theory with no tunnelling or recrossing. Every method takes r²SCAN+rVV10's prefactors, which treat the adatom alone, on a held slab, as a quantum harmonic oscillator. The prefactors haven't been checked against measurements, and an error of 0.1 eV in a barrier changes a rate 49-fold at 25 °C and 5.6-fold at 400 °C.", "hopping, in the easiest direction": {"prefactor": "5.8e12, 5.7e12, 5.7e12, 5.6e12 (from vibrations of 4.6, 4.9 and 7.7 THz at the site, and 3.9 and 8.0 THz across the saddle)", "note": "The barrier is under 3 kT from 400 °C in HSE06. The motion is then no longer by separate hops, and the rate is only a scale.", "r²SCAN+rVV10": "2.1e8, 1.6e9, 1.7e10, 6.1e10", "rev-vdW-DF2": "8.1e7, 7.6e8, 9.7e9, 4.0e10", "PBEsol": "6.2e6, 9.7e7, 2.2e9, 1.3e10", "HSE06": "8.0e9, 3.0e10, 1.3e11, 3.1e11", "fastest_over_slowest": "1.3e3, 3.1e2, 59, 24"}}, "routes_in_r²SCAN+rVV10": {"barrier for hopping, in the easiest direction": "The route runs along the [001] rows. On the corrected potential the route has 3 moves, of 1.1, 1.0 and 0.9 Å, and advances by (-2.4, -1.8) Å."}, "sites_and_saddles_in_r²SCAN+rVV10": {"lowest site": {"nearest_neighbours_A": "1 O at 1.98, 1 O at 2.01, 1 Ti at 2.18", "height_over_the_clean_slab's_outermost_atom_A": 0.38, "most_displaced_atom_of_the_slab": "O, by 0.37 Å", "adatom's_Bader_charge_e": 0.52, "adatom's_Hirshfeld_moment_muB": 0.0, "highest_filled_and_lowest_empty_level_at_the_sampled_k_points_from_the_vacuum_eV": {"r²SCAN+rVV10": [-5.78, -4.65], "HSE06+D3(BJ)": [-6.37, -4.25]}, "atoms_around_the_adatom_A": "Ru 0.00 0.00 0.00; O -0.45 -0.60 -1.83; O 1.73 -0.96 -0.38; Ti 0.15 1.42 -1.64; O -1.85 1.41 -1.26; Ti 0.76 -2.21 -1.59; O -0.41 -2.93 -0.41; O 2.12 1.34 -1.68; Ti -2.39 -0.34 -1.81; Ti 3.19 -0.32 -1.50; O 0.61 3.30 -1.41; O 2.05 -1.30 -2.94; O -2.82 -2.22 -1.51; O 0.05 1.43 -3.65"}, "saddle of the hop in the easiest direction": {"energy_over_the_lowest_site_eV": 0.263, "nearest_neighbours_A": "1 O at 1.97, 1 O at 2.08, 1 Ti at 2.30, 1 Ti at 2.48", "height_over_the_clean_slab's_outermost_atom_A": 0.34, "most_displaced_atom_of_the_slab": "O, by 0.35 Å", "adatom's_Bader_charge_e": 0.45, "adatom's_Hirshfeld_moment_muB": 0.0, "highest_filled_and_lowest_empty_level_at_the_sampled_k_points_from_the_vacuum_eV": {"r²SCAN+rVV10": [-5.92, -4.6], "HSE06+D3(BJ)": [-6.56, -4.18]}, "adatom's_rough_share_of_the_motion_along_the_path": 0.58, "atoms_around_the_adatom_A": "Ru 0.00 0.00 0.00; O 0.59 -0.55 -1.79; O -0.86 1.43 -1.25; Ti -1.47 -0.49 -1.69; Ti 1.07 1.42 -1.74; O 0.43 -2.80 -0.35; O 2.80 -1.18 -0.36; Ti 1.76 -2.18 -1.48; O -1.94 -2.32 -1.53; O 2.95 1.28 -1.49; O -3.37 -0.31 -1.44; O 1.50 3.26 -1.44; O -1.44 -0.34 -3.61; O 0.95 1.42 -3.60; Ti -2.11 3.09 -1.37; O -3.31 2.21 -0.32; O -0.92 3.98 -0.32; Ti -0.67 -3.87 -1.41"}, "saddle of the hop in another direction, whose barrier isn't given": {"energy_over_the_lowest_site_eV": 0.355, "nearest_neighbours_A": "2 O at 2.08, 1 O at 2.24, 1 Ti at 2.41", "height_over_the_clean_slab's_outermost_atom_A": 0.85, "most_displaced_atom_of_the_slab": "O, by 0.15 Å", "adatom's_Bader_charge_e": 0.64, "adatom's_Hirshfeld_moment_muB": 2.07, "cell's_moment_muB": 2.0, "highest_filled_and_lowest_empty_level_at_the_sampled_k_points_from_the_vacuum_eV": {"r²SCAN+rVV10": [-4.81, -4.63], "HSE06+D3(BJ)": [-5.16, -4.33]}, "adatom's_rough_share_of_the_motion_along_the_path": 0.8, "atoms_around_the_adatom_A": "Ru 0.00 0.00 0.00; O 0.61 1.82 -0.81; O -1.92 -0.03 -0.81; O 0.45 -0.62 -2.10; Ti -0.77 1.05 -2.02; Ti 2.39 -0.74 -2.26; Ti -0.01 -2.50 -2.26; O 2.88 1.10 -2.00; O -1.92 -2.41 -1.99; O 1.90 -2.60 -1.90; Ti -3.13 -0.77 -1.93; O -1.92 2.62 -1.88; Ti 1.67 2.75 -1.93; O 0.44 1.90 -3.40; O -1.95 0.15 -3.40"}, "other site 1": {"energy_over_the_lowest_site_eV": 0.012, "nearest_neighbours_A": "1 O at 1.98, 1 O at 2.01, 1 Ti at 2.18", "height_over_the_clean_slab's_outermost_atom_A": 0.4, "most_displaced_atom_of_the_slab": "O, by 0.36 Å", "adatom's_Bader_charge_e": 0.52, "adatom's_Hirshfeld_moment_muB": 0.0, "highest_filled_and_lowest_empty_level_at_the_sampled_k_points_from_the_vacuum_eV": {"r²SCAN+rVV10": [-5.75, -4.65]}, "atoms_around_the_adatom_A": "Ru 0.00 0.00 0.00; O 0.48 0.60 -1.83; O -1.71 0.97 -0.40; Ti -0.13 -1.42 -1.65; O 1.88 -1.42 -1.31; Ti -0.74 2.20 -1.60; O 0.43 2.93 -0.43; O -2.09 -1.34 -1.69; Ti 2.42 0.33 -1.84; Ti -3.18 0.31 -1.53; O -0.58 -3.30 -1.44; O -2.01 1.28 -2.97; O 2.84 2.21 -1.53; O -0.03 -1.42 -3.67"}, "other site 2": {"energy_over_the_lowest_site_eV": 0.013, "nearest_neighbours_A": "1 O at 1.98, 1 O at 2.01, 1 Ti at 2.18", "height_over_the_clean_slab's_outermost_atom_A": 0.38, "most_displaced_atom_of_the_slab": "O, by 0.37 Å", "adatom's_Bader_charge_e": 0.52, "adatom's_Hirshfeld_moment_muB": 0.0, "highest_filled_and_lowest_empty_level_at_the_sampled_k_points_from_the_vacuum_eV": {"r²SCAN+rVV10": [-5.77, -4.64]}, "atoms_around_the_adatom_A": "Ru 0.00 0.00 0.00; O -0.71 -0.25 -1.83; O -0.40 1.93 -0.39; Ti 1.40 -0.29 -1.65; O 0.78 -2.20 -1.28; Ti -1.88 1.39 -1.59; O -2.92 0.49 -0.42; O 1.91 1.61 -1.68; Ti -1.05 -2.18 -1.82; Ti 0.66 3.13 -1.50; O 3.33 -0.42 -1.42; O -0.62 2.33 -2.95; O -2.97 -2.02 -1.51; O 1.37 -0.38 -3.66"}, "other site 3": {"energy_over_the_lowest_site_eV": 0.073, "nearest_neighbours_A": "1 O at 2.15, 2 O at 2.20, 1 Ti at 2.26", "height_over_the_clean_slab's_outermost_atom_A": 0.49, "most_displaced_atom_of_the_slab": "Ti, by 0.25 Å", "adatom's_Bader_charge_e": 0.6, "adatom's_Hirshfeld_moment_muB": 1.91, "cell's_moment_muB": 2.0, "highest_filled_and_lowest_empty_level_at_the_sampled_k_points_from_the_vacuum_eV": {"r²SCAN+rVV10": [-5.6, -4.62]}, "atoms_around_the_adatom_A": "Ru 0.00 0.00 0.00; O 1.24 -1.69 -0.49; O 1.30 0.95 -1.50; O -1.30 -0.96 -1.50; Ti -0.82 1.11 -1.78; Ti 2.44 -0.75 -1.60; Ti -0.03 -2.56 -1.60; O -0.22 2.92 -1.64; O -2.72 1.09 -1.64; O 1.16 -1.59 -3.04; O 3.59 0.09 -0.49; O -1.17 -3.40 -0.49; Ti 1.69 2.75 -1.95; Ti -3.13 -0.78 -1.95; O -0.67 0.91 -3.73"}, "rearranged structure": {"energy_over_the_lowest_site_eV": -0.318, "nearest_neighbours_A": "2 O at 2.04, 2 O at 2.11, 1 Ti at 2.26", "height_over_the_clean_slab's_outermost_atom_A": -0.9, "most_displaced_atom_of_the_slab": "Ti, by 1.99 Å, with its neighbours 1 O at 1.89, 1 O at 1.93, 2 O at 2.04, 2 O at 2.14, 1 Ru at 2.26, 1 Ti at 2.77 Å", "adatom's_Bader_charge_e": 1.04, "adatom's_Hirshfeld_moment_muB": 0.99, "cell's_moment_muB": 1.0, "atoms_around_the_adatom_A": "Ru 0.00 0.00 0.00; O 0.57 1.96 0.03; O -2.04 0.04 0.03; O -0.43 -2.02 -0.39; O 2.06 -0.20 -0.39; Ti 0.87 -1.19 -1.71; O -0.18 0.24 -2.45; Ti -2.37 -1.70 -0.55; Ti 2.34 1.75 -0.55; O 1.90 -2.59 1.00; O -1.93 2.63 0.91; Ti -0.70 3.44 -0.15; Ti -3.07 1.70 -0.15; O -1.87 2.56 -1.65; O 1.99 -2.72 -1.56; Ti 0.79 -3.65 -0.01; Ti 3.24 -1.85 -0.01; O -2.45 -1.60 -2.35; O 2.27 1.85 -2.35; Ti -1.30 -0.69 -3.74; Ti 1.05 1.03 -3.74; O 2.18 -0.70 -3.34; O 0.01 -2.29 -3.34"}}, "clean_surface": {"band_edges_on_a_Γ_centred_2x2_mesh_from_the_vacuum_eV": {"r²SCAN+rVV10": [-7.53, -5.3], "HSE06+D3(BJ)": [-8.27, -4.88]}, "the_same_at_the_k_points_of_the_adatom's_runs,_which_can_miss_the_edges": {"r²SCAN+rVV10": [-7.53, -5.3], "HSE06+D3(BJ)": [-8.27, -4.88]}}, "free_atom": {"moment_muB": {"r²SCAN+rVV10": 4.0, "rev-vdW-DF2": 4.0, "PBEsol": 4.0, "HSE06+D3(BJ)": 4.0}}, "notes_on_the_results": {"doubts": ["The search in r²SCAN+rVV10 ended with a site or path that DFT hadn't converged and that might change a barrier.", "The search met a structure in which the atom has gone beneath the surface, or displaced or reacted with its atoms, and which is 0.32 eV lower in r²SCAN+rVV10. So any barriers are those of a metastable adatom, and the barrier to that structure, which wasn't calculated, may be lower.", "In r²SCAN+rVV10 the rearranged structure has partly filled or nearly touching levels, so the energy and moment there may depend on the cell and the k-mesh, and no polaron was sought.", "In r²SCAN+rVV10, rev-vdW-DF2, PBEsol and HSE06+D3(BJ) the spin differs between a site and its saddle. The barrier assumes that it changes freely, and a crossing of the two states elsewhere on the path could lie higher."]}, "run_times": ["r²SCAN+rVV10 relaxation of a clean slab (126 atoms): 224 s on 16 vCPUs (AMD EPYC).", "search for sites and paths on the learned potential PET-MAD-S v1.6.0 (127 atoms): 4,589 s on 8 vCPUs (AMD EPYC).", "r²SCAN+rVV10 single points that steer the search in the DFT code, 29 runs (127 atoms): 167 to 2,036 s each on 16 vCPUs (AMD EPYC).", "search for sites and paths on the learned potential PET-OMat-S v1.0.0, corrected to the DFT points so far, 2 runs (127 atoms): 7,734 to 9,732 s each on 8 vCPUs (AMD EPYC).", "r²SCAN+rVV10 points that settle a minimum, and its search for lower states, in the DFT code, 7 runs (127 atoms): 1,666 to 2,964 s each on 16 vCPUs (AMD EPYC, AMD EPYC 9755, Intel Xeon).", "r²SCAN+rVV10 points that settle a saddle, and its search for lower states, in the DFT code, 28 runs (127 atoms): 366 to 17,950 s each on 16 vCPUs (AMD EPYC, AMD EPYC 9755, AMD EPYC 9R45, Intel Xeon).", "search for sites and paths on the learned potential PET-OMat-S v1.0.0, corrected to the DFT points so far, 10 runs (127 atoms): 4,773 to 13,660 s each on 16 vCPUs (AMD EPYC, Intel Xeon).", "r²SCAN+rVV10 single point of a clean slab, with the search for lower states, in the DFT code (126 atoms): 165 s on 16 vCPUs (AMD EPYC).", "r²SCAN+rVV10 states of a free atom in the DFT code (1 atoms): 60 s on 8 vCPUs (AMD EPYC).", "r²SCAN+rVV10 single point of a clean slab, for its band edges, in the DFT code (126 atoms): 7 s on one H200.", "r²SCAN+rVV10 single points for the adatom's vibrations in the DFT code, 3 runs (127 atoms): 291 to 737 s each on 16 vCPUs (AMD EPYC 9755, Intel Xeon 6975P-C).", "rev-vdW-DF2 relaxation of a clean slab, 2 runs (126 atoms): 96 to 122 s each on 16 vCPUs (AMD EPYC).", "rev-vdW-DF2 single point of a clean slab, with the search for lower states, in the DFT code (126 atoms): 96 s on 16 vCPUs (AMD EPYC).", "rev-vdW-DF2 states of a free atom in the DFT code (1 atoms): 30 s on 8 vCPUs (AMD EPYC).", "rev-vdW-DF2 points that settle a saddle, and its search for lower states, in the DFT code, 3 runs (127 atoms): 847 to 960 s each on 16 vCPUs (AMD EPYC 9755, Intel Xeon 6975P-C).", "rev-vdW-DF2 points that settle a minimum, and its search for lower states, in the DFT code, 3 runs (127 atoms): 644 to 818 s each on 16 vCPUs (AMD EPYC 9755, Intel Xeon 6975P-C).", "PBEsol relaxation of a clean slab, 2 runs (126 atoms): 41 to 105 s each on 16 vCPUs (AMD EPYC).", "PBEsol single point of a clean slab, with the search for lower states, in the DFT code (126 atoms): 71 s on 16 vCPUs (AMD EPYC).", "PBEsol states of a free atom in the DFT code (1 atoms): 14 s on 8 vCPUs (AMD EPYC).", "PBEsol points that settle a saddle, and its search for lower states, in the DFT code, 3 runs (127 atoms): 699 to 1,034 s each on 16 vCPUs (AMD EPYC 9755, Intel Xeon 6975P-C).", "PBEsol points that settle a minimum, and its search for lower states, in the DFT code, 3 runs (127 atoms): 754 to 944 s each on 16 vCPUs (AMD EPYC 9755, Intel Xeon 6975P-C).", "HSE06+D3(BJ) single point of a clean slab, with the search for lower states, in the DFT code (126 atoms): 57 s on one H200.", "HSE06+D3(BJ) states of a free atom in the DFT code (1 atoms): 48 s on 8 vCPUs (AMD EPYC).", "HSE06+D3(BJ) single point of a clean slab, for its band edges, in the DFT code (126 atoms): 9 s on one H200.", "HSE06+D3(BJ) single points, with the search for lower states, in the DFT code (127 atoms): 3,844 s on 32 vCPUs (AMD EPYC)."]}